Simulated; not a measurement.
{"formula": "Bi4GeTe7", "space_group": "P-3m1", "property": "the gap in a hybrid whose exact exchange follows the crystal's screening at every distance", "method": {"name": "a range-separated dielectric-dependent hybrid, starting from the crystal as relaxed in r²SCAN+rVV10", "program": "dft", "run_in": "DD-RSH-CAM", "by_quantity": ["band gap: DD-RSH-CAM; without spin–orbit coupling, which may invert its bands"], "in_general": "DD-RSH-CAM (Chen et al., 2018, Phys. Rev. Materials 2, 073803) has full exact exchange at short range, and at long range a share 1/ε∞, by r²SCAN. Elements beyond Ni bring spin–orbit coupling, except beside some lanthanides. Zero-point motion is omitted. On 37 semiconductors without O or Cu, at measured cells, its mean error was 0.16 eV, and plain HSE06's 0.22. Many oxides' gaps are 0.5 to 1 eV too wide. The DFT code gives the permittivity, the screening and the levels. Our own scripts fit the range, and find the band edges, taking levels between the k-mesh's points from a like hybrid of shorter range.", "caveats": ["The real crystal has Ge and Bi partly mixed. This is an ordered model of it."]}, "caution": "Some of these results are doubtful; see the notes after them.", "values": {"band_gap_by_DD-RSH-CAM_in_eV": null, "excess_of_the_least_direct_gap_over_the_band_gap_by_DD-RSH-CAM_in_eV": null, "electronic_permittivity_by_r²SCAN": 27.22, "inverse_range_of_the_screening_in_Å⁻¹": 1.16}, "structure": {"cell": {"a": 4.359, "c": 24.436}, "sites": [["Bi", "2d", "1/3", "2/3", 0.1523], ["Bi", "2d", "1/3", "2/3", 0.4159], ["Ge", "1a", 0, 0, 0], ["Te", "1b", 0, 0, 0.5], ["Te", "2c", 0, 0, 0.2231], ["Te", "2d", "1/3", "2/3", 0.6549], ["Te", "2d", "1/3", "2/3", 0.9329]], "relaxed_in": "r²SCAN+rVV10", "starting_structure": "a calculated one from the Materials Project"}, "notes_on_the_results": {"notes": ["The DFT code calculated the crystal as relaxed in r²SCAN+rVV10, with no atom moved, and made its orbitals self-consistent in the dielectric-dependent hybrid DD-RSH-CAM. Here its share of exact exchange falls from 100% at short range to 3.7% at long range, and the rest is PBE's. The share is half way down when two electrons are 0.41 Å apart.", "The share at long range is the inverse of the electronic permittivity, which by perturbation theory in r²SCAN is 27.2, the mean of the principal values 20.3, 30.7 and 30.7. One share is a rough description of screening that differs so much by direction.", "The inverse range, μ = 1.16 Å⁻¹, is fitted to the screening, as calculated at 1722 wavevectors in the random-phase approximation on r²SCAN's bands.", "Band gap in DD-RSH-CAM, without spin–orbit coupling: 0.79 eV, direct, at A.", "The gap with the coupling isn't given. The coupling leaves r²SCAN with little or no gap, so this calculation can't rule out that it inverts the bands, which this hybrid would misjudge."]}, "run_times": {"this_calculation": ["r²SCAN DFPT permittivity and Born charges with their ground state (12 atoms, 144 k-points, 288-point k-mesh for the density and further k-points of its own for the field's response): 7 s on one H100 GPU.", "RPA@r²SCAN dielectric matrix at one q-point with its ground state (12 atoms, 4 k-points, 1,678 empty bands, 150 eV screening cutoff): 37 s on 16 vCPUs (AMD EPYC).", "DD-RSH-CAM single point (12 atoms, 36 k-points): 47 s on 16 vCPUs (AMD EPYC).", "DD-RSH-CAM's screened stand-in single point with band energies (12 atoms, 36 k-points, bands at 5 k-points): 1.7 min on 16 vCPUs (AMD EPYC).", "r²SCAN+SOC single point with band energies (12 atoms, 36 k-points, with a search for the band edges over many further k-points): 8 s on 16 vCPUs (AMD EPYC).", "Together these used 52 vCPU-minutes and 7 s of an H100."]}}